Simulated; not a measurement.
{"formula": "Tb(SeO3)Cl", "space_group": "Pnma", "property": "orbital make-up of the electronic states", "method": {"name": "r²SCAN, with Löwdin's projections of the states", "program": "our DFT code", "known_error": "In our tests on 61 crystals, our DFT code and VASP agreed within 0.05 eV on a centre and 1 point on a share nine times in ten, but another choice of orbitals often changes a share by 10 to 60% of itself, and typically moves a centre by 0.1 eV, or by 0.3 for an early metal's d and 0.7 for a metal's p."}, "notes": ["Our DFT code projects the states on free atoms' orbitals, made orthogonal by Löwdin's method, and our own script averages over energy, so counts and shares are approximate.", "A shell's centre is the mean energy of the middle 80% of its filled states, over all its element's atoms, and its marks are the means around their 10% and 90% points. Its count includes its share of the bonds, so a formally empty shell has one too.", "What a shell has below the lowest energy that is counted, as in the 2s bands of N, O and F, is left out, so its count can be short.", "Energies are from the valence-band top, and states are counted down to −12 eV. A shell may have gaps between its marks, so its centre is a mean and needn't be a level. Weight in a distant band can pull a mark far out, and the centre too.", "The shares of the highest filled and the lowest empty state are means over any states that are degenerate with them. Those within 0.3 eV can differ, since a flatter band nearby can outweigh that state.", "The rest of the states lies in shells that aren't named, such as most elements' outer s, or in no orbital, as between the atoms. Most metals' empty p shells aren't projected on, so their neighbours' counts and shares take in part of that weight.", "The d shell of Tb is wide enough to take in part of the neighbours' states, so its weight in the filled states can be too high.", "These states are calculated without spin–orbit coupling, which would split Se 4p.", "The remaining notes are on the crystal's structure and ground state.", "Tb is calculated as trivalent, with its 4f electrons held in the core, so their moment and levels are left out. Its PAW file is pslibrary's, regenerated with an added f projector that was set by agreement with VASP.", "Tb's filled 4f level can really lie above the anions' bands, and narrow the gap greatly.", "The gap in r²SCAN is usually too narrow, unless a real 4f level lies inside it."], "values": {"filled_shells": {"Tb 5d": {"electrons_per_atom": 1.2, "centre_eV": -2.65, "lower_mark_eV": -5.8, "upper_mark_eV": -0.9}, "Se 4p": {"electrons_per_atom": 2.1, "centre_eV": -4.53, "lower_mark_eV": -5.7, "upper_mark_eV": -0.9}, "Cl 3p": {"electrons_per_atom": 5.5, "centre_eV": -1.13, "lower_mark_eV": -2.2, "upper_mark_eV": -0.4}, "O 2p": {"electrons_per_atom": 4.9, "centre_eV": -2.37, "lower_mark_eV": -5.6, "upper_mark_eV": -0.5}}, "shares_within_0.3_eV_of_the_valence_band_top_percent": {"O 2p": 54, "Cl 3p": 24, "Se 4p": 10, "Tb 5d": 2, "the rest": 10}, "shares_within_0.3_eV_of_the_conduction_band_bottom_percent": {"Se 4p": 52, "O 2p": 18, "Tb 5d": 14, "the rest": 16}, "shares_of_the_highest_filled_state_percent": {"O 2p": 60, "Cl 3p": 19, "Se 4p": 10, "Tb 5d": 2, "the rest": 10}, "shares_of_the_lowest_empty_state_percent": {"Se 4p": 54, "O 2p": 18, "Tb 5d": 11, "the rest": 17}}, "structure": {"cell": {"a": 7.308, "b": 6.977, "c": 8.832}, "sites": [["Tb", "4c", 0.1046, 0.25, 0.0385], ["Se", "4c", 0.2117, 0.25, 0.6319], ["Cl", "4c", 0.4376, 0.25, 0.1841], ["O", "4c", 0.2507, 0.25, 0.8185], ["O", "8d", 0.1413, 0.5736, 0.069]], "relaxed_in": "r²SCAN", "starting_structure": "a calculated one from the Materials Project"}, "ground_state": {"method": "r²SCAN", "program": "our DFT code", "energy_above_hull_meV_per_atom": 0, "magnetic_order_without_4f_moments": "none"}, "run_times": {"this_property": ["Our DFT code, r²SCAN single point with density of states (24 atoms, 48 k-points, 448-point k-mesh for the density of states): 48 s on 16 vCPUs (AMD EPYC)."]}}